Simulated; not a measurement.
{"formula": "Rb3TbY2Te6", "space_group": "C2/m", "property": "relaxed structure and formation energy", "method": {"name": "r²SCAN+rVV10", "program": "our DFT code"}, "notes": ["A learned potential took the relaxation's first steps, and DFT finished it. No distortion of lower symmetry was looked for, except any that an order of spins or orbitals brings, so the crystal may be unstable against one.", "The values with spin–orbit coupling rest on a further run, with no atom moved. All the others leave it out. In our tests on six compounds, our DFT code and VASP differed by 0.01 eV per atom on average in the coupling's effect on the formation energy.", "The hull is built from a list of measured and predicted phases of these elements, in the same method. Most of those were relaxed by a learned potential and then loosely by DFT, which in a few left the potential's cell as it was.", "A label such as Rb1 counts that element's sites, in the structure's order.", "The formation energy is relative to bcc Rb, hcp Tb (taken without spin, though weak 5d moments would lower that metal by about 20 meV per atom in r²SCAN with 4f frozen), hcp Y (ferromagnetic in r²SCAN+rVV10, unlike the real metal; the moments lower that metal by about 40 meV per Y atom) and trigonal Te.", "Our list of phases has no other structure of this formula, so none was compared.", "Tb is calculated as trivalent, with its 4f electrons held in the core, so their moment and levels are left out. Its PAW file is pslibrary's, regenerated with an added f projector that was set by agreement with VASP.", "Holding 4f in the core leaves false steps in formation energy from one lanthanide to the next. The energy above the hull mostly cancels these steps. A frozen 4f shell overstates the lanthanides' contraction. In our r²SCAN tests against measured cells, insulators' volumes were typically 2% too large with Pr or Nd and 1 to 2% too small with Dy to Tm, against 0.5% too large with Y, La or Lu.", "The gap in r²SCAN+rVV10 is typically 20 to 30% too narrow, by our tests.", "With spin–orbit coupling a gap in r²SCAN+rVV10 is usually too narrow, so it needn't be nearer the real one than the gap without.", "Its values with spin–orbit coupling are our DFT code's without it, plus the changes that VASP finds in r²SCAN, since our DFT code can't add it with our PAW files that hold 4f electrons in the core."], "structure": {"cell": {"a": 7.777, "b": 13.471, "c": 8.824, "beta": 107.08}, "sites": [["Rb", "2a", 0, 0, 0], ["Rb", "4g", 0, 0.3335, 0], ["Tb", "2d", 0, 0.5, 0.5], ["Y", "4h", 0, 0.1667, 0.5], ["Te", "4i", 0.2336, 0, 0.7022], ["Te", "8j", 0.2343, 0.3331, 0.7023]], "relaxed_in": "r²SCAN+rVV10", "before_relaxation": {"source": "a calculated one from the Alexandria database", "space_group": "C2/m", "cell": {"a": 7.85, "b": 13.597, "c": 8.944, "beta": 107.01}, "sites": [["Rb", "2a", 0, 0, 0], ["Rb", "4g", 0, 0.3335, 0], ["Tb", "2d", 0, 0.5, 0.5], ["Y", "4h", 0, 0.1667, 0.5], ["Te", "4i", 0.2326, 0, 0.6997], ["Te", "8j", 0.2336, 0.333, 0.6998]]}}, "values": {"formation_energy_eV_per_atom": -1.659, "energy_above_hull_meV_per_atom": 0, "band_gap_eV": 1.6, "gap_is_direct": false, "least_direct_gap_eV": 2.21, "density_g_per_cm3": 5.11, "volume_Å3_per_atom": 36.82, "magnetic_order_without_4f_moments": "none", "formation_energy_with_spin_orbit_eV_per_atom": -1.646, "band_gap_with_spin_orbit_eV": 1.31, "least_direct_gap_with_spin_orbit_eV": 2.09, "dimensions_of_bonding": 3, "is_polar": false, "nearest_neighbours_Å": {"Y–Te": 3.1, "Tb–Te": 3.11, "Rb–Te": 3.61}, "neighbours": {"Rb1": "6 Te at 3.61 Å [RbTe₆ octahedron, angles 77 to 103°]", "Rb2": "6 Te at 3.61 Å [RbTe₆ octahedron, angles 77 to 103°]", "Tb": "6 Te at 3.11 Å [TbTe₆ octahedron]", "Y": "6 Te at 3.10 Å [YTe₆ octahedron]", "Te1": "2 Y at 3.10 Å, 1 Tb at 3.11 Å and 3 Rb at 3.61 Å", "Te2": "2 Y at 3.10 Å, 1 Tb at 3.11 Å and 3 Rb at 3.61 Å"}, "lowest_mixture_of_other_formulas": [{"formula": "RbYTe2", "space_group": "R-3m", "share_of_atoms": 0.667, "formation_energy_eV_per_atom": -1.66, "structure_is_by_analogy": true}, {"formula": "RbTbTe2", "space_group": "R-3m", "share_of_atoms": 0.333, "formation_energy_eV_per_atom": -1.657, "structure_is_by_analogy": true}], "energy_above_that_mixture_meV_per_atom": 0}, "notes_on_the_results": {"notes": ["Through its 6 Te, Tb shares edges with 6 Y. Through its 6 Te, Y shares edges with 3 Tb and 3 Y. That count leaves out Rb.", "No moments survive from a start with parallel spins.", "The band gap is indirect, from Γ to the zone-boundary point k = (0.5, 0.5, −0.5). The least direct gap lies at a point near k = (0, 0.83, 0). Here k is in the reciprocal axes of the conventional cell.", "In VASP's r²SCAN, the gap with spin–orbit coupling is 1.36 eV, against 1.65 eV without it. Its band edges weren't searched for again with spin–orbit coupling, so its gap with that may be too wide."], "on_the_method": {"known_error": "On compounds with a large volume per atom in our tests, it missed measured formation enthalpies by 0.06 eV per atom and volumes by 1.7% on average. Its competing phases and elements may have used any of our builds. Put on one zero, their energies agreed within 0.13 meV per atom in nine of ten, but about one magnetic run in fifty ended in another state."}}, "run_times": {"relaxation_and_ground_state": ["The learned potential PET-OMat, first guess at the structure, which DFT may not use (12 atoms): 10 s on 4 vCPUs (Intel Xeon).", "Our DFT code, r²SCAN+rVV10 single point (12 atoms, 3×3×3 k-mesh, spin-polarised): 65 s on 4 vCPUs (Intel Xeon).", "Our DFT code, r²SCAN+rVV10 relaxation, 2 runs (12 atoms): 13 s (3×3×3 k-mesh, 6 steps) and 15 s (100 k-points, 2 steps) on 16 vCPUs (Intel Xeon).", "Our DFT code, r²SCAN+rVV10 single point with band energies, 3 runs (12 atoms, 3×3×3 k-mesh): from 11 s (bands at 24 k-points) to 17 s (bands at 43 k-points) on 16 vCPUs (Intel Xeon), summing to 45 s."]}}